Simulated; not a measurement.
{"formula": "CoP", "space_group": "Pnma", "property": "the elastic constants, and the bulk, shear and Young's moduli", "method": {"name": "small strains, starting from the crystal as relaxed in vdW-DF-cx", "program": "VASP 6.6.1", "run_in": "vdW-DF-cx", "as_run": ["VASP strained the relaxed crystal, in vdW-DF-cx."], "in_general": "The cell is strained slightly along each independent direction, its atoms are relaxed, and the elastic constants are read from the stresses, in the ground state's own method and magnetic order. The moduli are Hill's means for a dense polycrystal at 0 K. They say how a perfect crystal gives at first, and nothing of when it yields or breaks. Our DFT code, VASP or ABINIT gives the forces and stresses, and our own scripts fit the constants to them. Outside our DFT code they also relax the atoms, and they correct VASP's stress for its cutoff."}, "notes": ["VASP strained the relaxed crystal, in vdW-DF-cx."], "structure": {"cell": {"a": 5.03, "b": 3.245, "c": 5.491}, "sites": [["Co", "4c", 0.0012, 0.25, 0.1957], ["P", "4c", 0.1912, 0.25, 0.5829]], "relaxed_in": "vdW-DF-cx", "starting_structure": "a measured one from the Crystallography Open Database"}, "values": {"bulk_modulus_in_GPa": 210, "shear_modulus_in_GPa": 117, "Young's_modulus_in_GPa": 296}, "notes_on_the_results": {"notes": ["Elastic constants in GPa (atoms relaxed under strains of about 2%, x along a and y in the plane of a and b): C₁₁ = 373, C₁₂ = 152, C₁₃ = 126, C₂₂ = 321, C₂₃ = 151, C₃₃ = 340, C₄₄ = 122, C₅₅ = 144, C₆₆ = 128.", "A polycrystal, by Hill's mean: bulk modulus 210 GPa, shear modulus 117 GPa, Young's modulus 296 GPa, Poisson's ratio 0.26."]}, "run_times": {"this_calculation": ["The learned potential PET-OMat, finite-difference Hessian to precondition DFT's relaxation, 6 runs (8 atoms): 8 to 10 s each on 4 vCPUs (AMD EPYC), summing to 53 s.", "VASP, vdW-DF-cx relaxation in a fixed cell for the elastic constants, 6 runs (8 atoms, 3,822 k-points, 3 steps): 28 to 43 min each on 16 vCPUs, summing to 3.3 h.", "Together these used 52 vCPU-hours."]}}